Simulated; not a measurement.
{"material": "Cu₉Al₄", "family": "compounds of solder joints and wire bonds", "design": {"compound": "Cu9Al4", "pad": "Cu", "solder": "Al"}, "formula": "Cu9Al4", "started_from": "a structure of the plain compound from a list of calculated crystals, which a learned potential may have relaxed", "space_group_of_that_start": "P-43m", "method": "r²SCAN, at 0 K, with the cell and atoms relaxed and without spin–orbit coupling", "check_against_measurements": {"summary": "For plain compounds the change of volume passed its check against diffraction, where differences between two missed by 1.6 percentage points (root mean square, 106 crystals), or 2.1 for those of Fe and Co (19). Differences in the heat missed calorimetry's by 11 kJ for each mole of atoms on 44 crystals, and by 9 on 8 of Fe and Co. Young's modulus was compared with measurements on 15, one of them calculated in another structure, while Fe₃Al, tried later, gave no value. The energy above rivals is unchecked.", "properties": {"change of volume": {"bar": "met", "least_change_taken_as_resolved": "2.2 percentage points"}, "heat of reaction": {"bar": "missed, with an error in a change of 11 kJ for each mole of atoms, against a bar of 8 and 27 for predicting no change", "least_change_taken_as_resolved": "11.1 kJ/mol of atoms"}, "Young's modulus": {"bar": "missed, with an error in a ratio of a factor of 1.33, against a bar of 1.22 and 1.58 for predicting no change", "least_change_taken_as_resolved": "34%"}}}, "warnings": "The compound is in the lowest of the ordered structures that were tried, which isn't always the one that is known, and it may form only when hot or under pressure. Most measured compounds of Cu, Ni, Fe and Co give out more heat than is calculated, so a positive heat needn't mean that one doesn't form. The rivals are the elements and a list of binary compounds, calculated in the same way, with no solid solutions or ternary compounds. Phonons aren't tested.", "volume_change_on_forming_from_the_solid_elements_percent": -3.79, "heat_of_formation_kJ_per_mole_of_atoms": -22.17, "energy_above_its_rivals_kJ_per_mole_of_atoms": -1.88, "rivals_lowest_mixture_by_shares_of_the_atoms": {"Cu3Al": 0.769, "CuAl": 0.231}, "largest_move_of_an_atom_on_relaxing_angstrom": 0.06, "largest_strain_of_the_cells_shape_percent": 0.0, "passes_the_test_of_stability": true, "test_of_stability": "On relaxing, no atom moves by over 0.6 Å and the cell's shape strains by at most 12%. The crystal also lies at most 5 kJ for each mole of atoms above its rivals, or, if the compound without additives already lies above its own rivals, at most 5 kJ more than that.", "volume_cubic_angstrom_per_atom": 12.331, "density_g_per_cm3": 7.042, "structure_before_relaxing": {"cell_angstrom": [[8.6906, 0.0, 0.0], [0.0, 8.6906, 0.0], [0.0, 0.0, 8.6906]], "symbols": ["Al", "Al", "Al", "Al", "Al", "Al", "Al", "Al", "Al", "Al", "Al", "Al", "Al", "Al", "Al", "Al", "Cu", "Cu", "Cu", "Cu", "Cu", "Cu", "Cu", "Cu", "Cu", "Cu", "Cu", "Cu", "Cu", "Cu", "Cu", "Cu", "Cu", "Cu", "Cu", "Cu", "Cu", "Cu", "Cu", "Cu", "Cu", "Cu", "Cu", "Cu", "Cu", "Cu", "Cu", "Cu", "Cu", "Cu", "Cu", "Cu"], "fractional_positions": [[0.12504, 0.12504, 0.12504], [0.87496, 0.12504, 0.87496], [0.87496, 0.87496, 0.12504], [0.12504, 0.87496, 0.87496], [0.811, 0.46786, 0.189], [0.46786, 0.811, 0.189], [0.811, 0.53214, 0.811], [0.53214, 0.811, 0.811], [0.189, 0.811, 0.46786], [0.811, 0.189, 0.46786], [0.53214, 0.189, 0.189], [0.46786, 0.189, 0.811], [0.189, 0.46786, 0.811], [0.189, 0.53214, 0.189], [0.811, 0.811, 0.53214], [0.189, 0.189, 0.53214], [0.32449, 0.67551, 0.67551], [0.64387, 0.0, 0.0], [0.0, 0.0, 0.35613], [0.0, 0.0, 0.64387], [0.0, 0.64387, 0.0], [0.0, 0.35613, 0.0], [0.85351, 0.5, 0.5], [0.14649, 0.5, 0.5], [0.5, 0.5, 0.85351], [0.5, 0.5, 0.14649], [0.35613, 0.0, 0.0], [0.5, 0.85351, 0.5], [0.31906, 0.31906, 0.02731], [0.68094, 0.02731, 0.68094], [0.68094, 0.97269, 0.31906], [0.97269, 0.68094, 0.31906], [0.02731, 0.68094, 0.68094], [0.31906, 0.68094, 0.97269], [0.68094, 0.31906, 0.97269], [0.02731, 0.31906, 0.31906], [0.31906, 0.02731, 0.31906], [0.97269, 0.31906, 0.68094], [0.31906, 0.97269, 0.68094], [0.68094, 0.68094, 0.02731], [0.67551, 0.67551, 0.32449], [0.67551, 0.32449, 0.67551], [0.32449, 0.32449, 0.32449], [0.83104, 0.16896, 0.16896], [0.16896, 0.16896, 0.83104], [0.16896, 0.83104, 0.16896], [0.83104, 0.83104, 0.83104], [0.60589, 0.39411, 0.39411], [0.39411, 0.39411, 0.60589], [0.39411, 0.60589, 0.39411], [0.60589, 0.60589, 0.60589], [0.5, 0.14649, 0.5]]}, "structure_after_relaxing": {"cell_angstrom": [[8.6231, 0.0, -0.0], [-0.0, 8.6231, -0.0], [0.0, 0.0, 8.6231]], "symbols": ["Al", "Al", "Al", "Al", "Al", "Al", "Al", "Al", "Al", "Al", "Al", "Al", "Al", "Al", "Al", "Al", "Cu", "Cu", "Cu", "Cu", "Cu", "Cu", "Cu", "Cu", "Cu", "Cu", "Cu", "Cu", "Cu", "Cu", "Cu", "Cu", "Cu", "Cu", "Cu", "Cu", "Cu", "Cu", "Cu", "Cu", "Cu", "Cu", "Cu", "Cu", "Cu", "Cu", "Cu", "Cu", "Cu", "Cu", "Cu", "Cu"], "fractional_positions": [[0.12102, 0.12102, 0.12102], [0.87898, 0.12102, 0.87898], [0.87898, 0.87898, 0.12102], [0.12102, 0.87898, 0.87898], [0.80948, 0.46504, 0.19052], [0.46504, 0.80948, 0.19052], [0.80948, 0.53496, 0.80948], [0.53496, 0.80948, 0.80948], [0.19052, 0.80948, 0.46504], [0.80948, 0.19052, 0.46504], [0.53496, 0.19052, 0.19052], [0.46504, 0.19052, 0.80948], [0.19052, 0.46504, 0.80948], [0.19052, 0.53496, 0.19052], [0.80948, 0.80948, 0.53496], [0.19052, 0.19052, 0.53496], [0.32554, 0.67446, 0.67446], [0.64428, 0.0, -0.0], [0.0, -0.0, 0.35572], [0.0, -0.0, 0.64428], [-0.0, 0.64428, 0.0], [-0.0, 0.35572, 0.0], [0.8548, 0.5, 0.5], [0.1452, 0.5, 0.5], [0.5, 0.5, 0.8548], [0.5, 0.5, 0.1452], [0.35572, 0.0, -0.0], [0.5, 0.8548, 0.5], [0.31632, 0.31632, 0.03112], [0.68368, 0.03112, 0.68368], [0.68368, 0.96888, 0.31632], [0.96888, 0.68368, 0.31632], [0.03112, 0.68368, 0.68368], [0.31632, 0.68368, 0.96888], [0.68368, 0.31632, 0.96888], [0.03112, 0.31632, 0.31632], [0.31632, 0.03112, 0.31632], [0.96888, 0.31632, 0.68368], [0.31632, 0.96888, 0.68368], [0.68368, 0.68368, 0.03112], [0.67446, 0.67446, 0.32554], [0.67446, 0.32554, 0.67446], [0.32554, 0.32554, 0.32554], [0.83087, 0.16913, 0.16913], [0.16913, 0.16913, 0.83087], [0.16913, 0.83087, 0.16913], [0.83087, 0.83087, 0.83087], [0.60531, 0.39469, 0.39469], [0.39469, 0.39469, 0.60531], [0.39469, 0.60531, 0.39469], [0.60531, 0.60531, 0.60531], [0.5, 0.1452, 0.5]]}, "hill_moduli_GPa": {"young": 203.6, "bulk": 147.4, "shear": 80.2}, "elastic_constants_in_the_relaxed_structures_axes_GPa": [[257.1, 92.6, 92.6, -0.0, -0.0, -0.0], [92.6, 257.1, 92.6, 0.0, -0.0, -0.0], [92.6, 92.6, 257.1, 0.0, -0.0, 0.0], [-0.0, 0.0, 0.0, 78.8, 0.0, 0.0], [-0.0, -0.0, -0.0, 0.0, 78.8, -0.0], [-0.0, -0.0, 0.0, 0.0, -0.0, 78.8]], "elasticity": "Voigt order xx, yy, zz, yz, xz, xy, with engineering shears, from stresses under strains of about 1% with the atoms relaxed. The moduli are Hill's means for random grains.", "run_times": ["r²SCAN relaxation of the cell, 2 runs (52 atoms): 262 to 323 s each on 16 vCPUs (AMD EPYC).", "r²SCAN relaxation in a strained cell, 2 runs (52 atoms): 877 to 1,131 s each on 16 vCPUs (Intel Xeon).", "r²SCAN relaxation in a strained cell (52 atoms): 1,187 s on 60 vCPUs (AMD EPYC).", "r²SCAN bands in the DFT code (52 atoms): 59 s on 16 vCPUs (AMD EPYC)."]}